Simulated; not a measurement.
{"formula": "MgAl2GeN4", "space_group": "I-42m", "property": "refractive index and optical absorption", "method": {"name": "r²SCAN by independent particles, moved to HSE06's gap, without excitons, local fields, phonons or spin–orbit coupling", "program": "dft", "known_error": "In our tests on 54 crystals with direct gaps over 1.2 eV, it missed the refractive index measured below the gap by 3% on average, while Abbe numbers were about a quarter too high, and absorption near the edge was often only half the measured."}, "notes": ["The remaining notes are on the crystal's structure and ground state.", "The gap in r²SCAN is typically 20 to 30% too narrow, by our tests."], "structure": {"cell": {"a": 4.501, "c": 8.715}, "sites": [["Mg", "2a", 0, 0, 0], ["Al", "4d", 0, 0.5, 0.25], ["Ge", "2b", 0, 0, 0.5], ["N", "8i", 0.2318, 0.2318, 0.3686]], "relaxed_in": "r²SCAN", "starting_structure": "a calculated one from the Alexandria database"}, "values": {"refractive_index_at_long_wavelengths": 2.06, "electronic_permittivity": 4.25, "refractive_index_at_589_nm": 2.1, "refractive_index_at_589_nm_by_polarisation": {"across c": 2.09, "along c": 2.13}, "birefringence_at_long_wavelengths": 0.033, "birefringence_at_589_nm": 0.036, "abbe_number": 35, "onset_of_direct_absorption_at_1_per_μm_eV": 4.73, "onset_above_band_gap_eV": 0.02, "onset_of_direct_absorption_at_10_per_μm_eV": 5.38, "direct_absorption_at_589_nm_per_μm": 0, "efficiency_of_an_ideal_solar_cell_0.5_μm_thick_by_direct_absorption_percent": 0.0}, "ground_state": {"method": "r²SCAN", "program": "dft", "energy_above_hull_meV_per_atom": 37, "magnetic_order": "none"}, "notes_on_the_results": {"notes": ["Every transition is moved up by 0.76 eV, which makes the least direct gap 4.71 eV, as in HSE06. That is also its band gap.", "The transition across r²SCAN's least direct gap, at Γ, is allowed: its Kane energy 2|p|²/m is 7.9 eV, as a mean over polarisations (12 across c and 0.00 along c). That is summed over the 2 transitions within about 0.03 eV of the lowest. Another strong transition lies only 0.11 eV higher, and isn't counted.", "Some polarisation reaches 1 per μm at 4.72 eV, and at 4.82 eV all of them do, a spread of 0.10 eV. By axis, it is first reached at 4.72 eV across c and 4.82 eV along c.", "Up to 12 eV, the mean ε₂, smoothed, has a peak of 7.0 at 8.6 eV.", "The onsets share the error of HSE06's gap. In our tests on crystals other than halides to which it gave 4 to 6 eV, HSE06 missed 14 measured band gaps by 0.4 eV on average, nearly always too narrow, and 28 edges of absorption by as much, either way."]}, "run_times": {"this_property": ["HSE06 single point with band energies (8 atoms, 75 k-points, bands at 1 k-point): 7 s on 16 vCPUs (AMD EPYC).", "r²SCAN single point with independent-particle optics, 2 runs (8 atoms, 200 k-points): 4 s (1 k-point for the optics, 14 empty bands) and 19 s (22 empty bands) on 4 vCPUs (AMD EPYC).", "Together these used 3.4 vCPU-minutes."]}}